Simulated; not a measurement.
{"formula": "NbSeO5", "space_group": "P1", "property": "relaxed structure and formation energy", "method": {"name": "r²SCAN+rVV10", "program": "dft", "known_error": "On layered crystals in our tests, it missed measured formation enthalpies by 0.08 eV per atom and volumes by 1.9% on average. Its competing phases and elements may have used any of our builds. Put on one zero, their energies agreed within 0.13 meV per atom in nine of ten, but about one magnetic run in fifty ended in another state."}, "notes": ["The hull is built from a list of measured and predicted phases of these elements, in the same method. Most of those were relaxed by a learned potential and then loosely by DFT, which in a few left the potential's cell as it was.", "In our tests the cohesive energies of 22 transition metals missed by 0.4 eV per atom on average, and a compound carries its elements' errors in proportion.", "A label such as Nb1 counts that element's sites, in the structure's order.", "The formation energy is relative to bcc Nb, trigonal Se and O₂ molecules.", "Our list of phases has no other structure of this formula, so none was compared.", "In a wide-gap oxide of Ti, V, Nb, Ta, Mo or W, the gap in r²SCAN+rVV10 is typically 0 to 15% below the measured edge of absorption, by our tests."], "structure": {"cell": {"a": 5.156, "b": 5.6, "c": 7.374, "alpha": 72.08, "beta": 69.9, "gamma": 84.29}, "sites": [["Nb", "1a", 0, 0, 0], ["Nb", "1a", 0.05, 0.9428, 0.5009], ["Se", "1a", 0.4379, 0.5808, 0.204], ["Se", "1a", 0.6074, 0.3734, 0.7203], ["O", "1a", -0.0115, 0.8737, 0.7832], ["O", "1a", 0.2018, 0.6299, 0.4163], ["O", "1a", 0.3163, 0.7763, 0.018], ["O", "1a", 0.2765, 0.2961, 0.8083], ["O", "1a", 0.3558, 0.1004, 0.4144], ["O", "1a", 0.6402, 0.674, 0.6306], ["O", "1a", 0.7037, 0.7552, 0.1838], ["O", "1a", 0.721, 0.2718, 0.9185], ["O", "1a", 0.7626, 0.239, 0.5423], ["O", "1a", 0.9804, 0.0767, 0.23]], "relaxed_in": "r²SCAN+rVV10", "before_relaxation": {"source": "a calculated one from the Alexandria database", "space_group": "P1", "cell": {"a": 5.387, "b": 5.859, "c": 7.551, "alpha": 73.9, "beta": 69.92, "gamma": 87.09}, "sites": [["Nb", "1a", 0, 0, 0], ["Nb", "1a", 0.057, 0.9542, 0.4971], ["Se", "1a", 0.4128, 0.6008, 0.2003], ["Se", "1a", 0.6264, 0.3531, 0.7284], ["O", "1a", 0.0109, 0.8882, 0.7707], ["O", "1a", 0.2031, 0.6544, 0.4146], ["O", "1a", 0.2828, 0.7687, 0.0237], ["O", "1a", 0.3011, 0.2727, 0.8272], ["O", "1a", 0.3486, 0.1318, 0.4011], ["O", "1a", 0.6573, 0.6427, 0.6419], ["O", "1a", 0.6868, 0.773, 0.1609], ["O", "1a", 0.7516, 0.2661, 0.9159], ["O", "1a", 0.7648, 0.2178, 0.5512], ["O", "1a", 0.9757, 0.0586, 0.2361]]}}, "values": {"formation_energy_eV_per_atom": -1.747, "energy_above_hull_meV_per_atom": 56, "cohesive_energy_eV_per_atom": 5.14, "band_gap_eV": 3.17, "gap_is_direct": false, "least_direct_gap_eV": 3.26, "density_g_per_cm3": 4.4, "volume_Å3_per_atom": 13.59, "magnetic_order": "none", "dimensions_of_bonding": 3, "is_polar": true, "nearest_neighbours_Å": {"Se–O": 1.61, "Nb–O": 1.71}, "neighbours": {"Nb1": "6 O at 1.84 to 2.10 Å [NbO₆ octahedron, uneven bonds, angles 80 to 98°]", "Nb2": "6 O (1 at 1.71, 4 at 1.91 to 2.13 and 1 at 2.45 Å) [NbO₆ octahedron, uneven bonds, angles 76 to 109°]", "Se1": "3 O (2 at 1.70 and 1 at 1.73 Å) [SeO₃ trigonal pyramid]", "Se2": "4 O at 1.61 to 1.68 Å [SeO₄ tetrahedron, angles 106 to 113°]", "O1 and O10": "2 Nb at 1.84 to 2.05 Å (144 to 147° apart)", "O2, O3, O4, O7, O8 and O9": "1 Se at 1.64 to 1.73 Å and 1 Nb at 1.97 to 2.13 Å (Se–O–Nb 134 to 146°)", "O5": "1 Nb at 1.71 Å", "O6": "1 Se at 1.61 Å and 1 Nb at 2.45 Å (Se–O–Nb 131°)"}, "shortest_distances_of_other_pairs_Å": {"Nb–Nb": 3.7}, "lowest_mixture_of_other_formulas": [{"formula": "Nb2O2(Se2O5)(SeO3)2", "space_group": "Pc", "share_of_atoms": 0.649, "formation_energy_eV_per_atom": -1.57, "structure_is_from": "the Materials Project"}, {"formula": "Nb12O29(SeO4)", "space_group": "C2", "share_of_atoms": 0.286, "formation_energy_eV_per_atom": -2.73, "structure_is_by_analogy": true}, {"formula": "O2", "space_group": "C2/m", "share_of_atoms": 0.065, "formation_energy_eV_per_atom": -0.068, "structure_is_from": "the Materials Project"}], "energy_above_that_mixture_meV_per_atom": 56}, "notes_on_the_results": {"notes": ["DFT reaches this structure both by itself and after a learned potential has taken the relaxation's first steps. No distortion of lower symmetry was looked for, except any that an order of spins or orbitals brings, so the crystal may be unstable against one.", "Through its 6 O, Nb1 shares corners with 2 Nb (Nb–O–Nb 144 to 147°) and 4 Se. Through its 6 O, Nb2 shares corners with 2 Nb (Nb–O–Nb 144 to 147°) and 3 Se. Through its 3 O, Se1 shares corners with 3 Nb. Through its 4 O, Se2 shares corners with 4 Nb.", "No moments survive from a start with parallel spins.", "The band gap is indirect, from a point near k = (0.36, −0.3, 0.47) to the zone-boundary point k = (0.5, 0, 0). The least direct gap lies at the zone-boundary point k = (0.5, 0.5, 0.5). Here k is in the reciprocal axes of the conventional cell."]}, "run_times": {"relaxation_and_ground_state": ["The learned potential PET-MAD, first guess at the structure, which DFT may not use (14 atoms): 14 s on 4 vCPUs (AMD EPYC).", "r²SCAN+rVV10 single point, 3 runs (14 atoms): from 12 s (48 k-points, spin-polarised) to 16 s (225 k-points) on 16 vCPUs (AMD EPYC), summing to 41 s.", "r²SCAN+rVV10 relaxation, 3 runs (14 atoms): from 7 s (45 k-points, 2 steps) to 19 s (48 k-points, 11 steps) on 16 vCPUs (AMD EPYC), summing to 38 s.", "r²SCAN+rVV10 single point with band energies, 2 runs (14 atoms, 48 k-points): 9 s (bands at 59 k-points) and 19 s (bands at 191 k-points) on 16 vCPUs (AMD EPYC).", "r²SCAN+rVV10 single point with band energies (14 atoms, 48 k-points, bands at 15 k-points): 14 s on 4 vCPUs (AMD EPYC).", "Together these used 30 vCPU-minutes."]}}